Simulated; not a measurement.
{"formula": "Na2WTe4O12", "space_group": "C2/c", "property": "refractive index and optical absorption", "method": {"name": "r²SCAN by independent particles, moved to HSE06's gap, without excitons, local fields, phonons or spin–orbit coupling", "program": "dft", "known_error": "In our tests on 54 crystals with direct gaps over 1.2 eV, it missed the refractive index measured below the gap by 3% on average, while Abbe numbers were about a quarter too high, and absorption near the edge was often only half the measured."}, "notes": ["If p, d or f levels of W and Te form a band edge, spin–orbit coupling mixes them, which can brighten a weak or forbidden transition, though not one that parity forbids, and can shrink the spread between polarisations.", "The onsets share the error of HSE06's gap. In our tests on 35 oxides of early transition metals to which it gave over 4 eV, HSE06's gap was always wider than the measured one, mostly an edge of absorption, by 1.0 eV on average.", "The remaining notes are on the crystal's structure and ground state.", "In a wide-gap oxide of Ti, V, Nb, Ta, Mo or W, the gap in r²SCAN is typically 0 to 15% below the measured edge of absorption, by our tests."], "caution": "Some of these results are doubtful; see the notes after them.", "values": {"refractive_index_at_long_wavelengths": 2.09, "electronic_permittivity": 4.36, "refractive_index_at_589_nm": 2.16, "refractive_index_at_589_nm_by_polarisation": {"along b": 2.11, "at 7° from a": 2.14, "nearly perpendicular to the ab plane": 2.22}, "birefringence_at_long_wavelengths": 0.094, "birefringence_at_589_nm": 0.111, "abbe_number": 22, "onset_of_direct_absorption_at_1_per_μm_eV": 4.32, "onset_above_band_gap_eV": 0.08, "onset_of_direct_absorption_at_10_per_μm_eV": 4.54, "direct_absorption_at_589_nm_per_μm": 0, "efficiency_of_an_ideal_solar_cell_0.5_μm_thick_by_direct_absorption_percent": 0.0}, "structure": {"cell": {"a": 17.386, "b": 5.754, "c": 11.294, "beta": 104.73}, "sites": [["Na", "8f", 0.2117, 0.2347, 0.2661], ["W", "4e", 0, 0.3378, 0.25], ["Te", "8f", 0.0954, 0.2146, 0.5971], ["Te", "8f", 0.1561, 0.3234, 0.936], ["O", "8f", 0.0134, 0.3777, 0.6361], ["O", "8f", 0.0246, 0.1437, 0.1442], ["O", "8f", 0.1092, 0.398, 0.339], ["O", "8f", 0.1596, 0.1484, 0.7533], ["O", "8f", 0.1628, 0.4876, 0.5899], ["O", "8f", 0.2431, 0.0741, 0.0731]], "relaxed_in": "r²SCAN", "starting_structure": "a measured one from the Crystallography Open Database"}, "ground_state": {"method": "r²SCAN", "program": "dft", "energy_above_hull_meV_per_atom": 0, "magnetic_order": "none"}, "notes_on_the_results": {"notes": ["Every transition is moved up by 0.82 eV, which makes the least direct gap 4.26 eV, as in HSE06. The band gap in HSE06 is 4.24 eV, and without phonons nothing is absorbed between the two.", "The transition across r²SCAN's least direct gap, at Γ, is weak: its Kane energy 2|p|²/m is 0.06 eV, as a mean over polarisations. The first transition at that point whose mean Kane energy is 1 eV or more lies 0.59 eV higher.", "Some polarisation reaches 1 per μm at 4.30 eV, and at 4.38 eV all of them do, a spread of 0.08 eV. The first polarisation lies along b and the last at 28° from a, 90° apart.", "Up to 11 eV, the mean ε₂, smoothed by 0.1 eV, has a peak of 6.3 at 6.4 eV.", "Spin–orbit coupling, which is left out, narrows the least direct gap by 0.06 eV, and may move the onsets by as much."]}, "run_times": {"this_property": ["HSE06 single point with band energies (38 atoms, 12 k-points, bands at 7 k-points): 53 s on 16 vCPUs (AMD EPYC).", "r²SCAN single point with independent-particle optics (38 atoms, 36 k-points, 294 bands, k·p interpolation between the k-points): 58 s on 16 vCPUs (AMD EPYC).", "r²SCAN single point with independent-particle optics (38 atoms, 36 k-points, 1 k-point for the optics, 70 empty bands): 30 s on 16 vCPUs (AMD EPYC).", "Together these used 38 vCPU-minutes."]}}